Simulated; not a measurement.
{"formula": "NaLiWCl6", "space_group": "P-31c", "property": "band gap", "method": {"name": "HSE06, without phonons or spin–orbit coupling", "program": "dft", "known_error": "In our one test on a magnet of a 4d or 5d metal HSE06's gap was about 2 eV wider than the measured one, and in 44 magnetic insulators of 3d metals it missed by 0.7 eV on average."}, "notes": ["Whether the gap is direct is judged in the zone of the magnetic cell, which is twice as large as the crystal's primitive cell and folds its bands.", "Spin–orbit coupling, which is left out, may change this gap.", "An atomic sphere holds only a third to three quarters of a 4d or 5d ion's spin.", "The remaining notes are on the crystal's structure and ground state.", "The gap in r²SCAN+U may be too narrow, but a U on Mo or W can also open a gap in a crystal that is really a metal.", "The magnetic orders were compared without spin–orbit coupling, which is strong on W, and can change which is lowest.", "r²SCAN+U can choose the wrong magnetic order, or give one to a crystal that really has none."], "caution": "The crystal's structure or ground state is in some doubt; see the notes after the results.", "structure": {"cell": {"a": 6.391, "c": 12.087}, "sites": [["Na", "2b", 0, 0, 0], ["Li", "2c", "1/3", "2/3", 0.25], ["W", "2d", "2/3", "1/3", 0.25], ["Cl", "12i", 0.0186, 0.3661, 0.6358]], "relaxed_in": "r²SCAN+U (U = 3 eV on W)", "starting_structure": "a calculated one from the Alexandria database"}, "values": {"band_gap_eV": 1.45, "gap_type": "direct", "least_direct_gap_eV": 1.45, "band_gap_with_spin_orbit_eV": null, "sizes_of_the_largest_moments_within_atomic_spheres_μB": {"W": 1.24}}, "ground_state": {"method": "r²SCAN+U", "program": "dft", "energy_above_hull_meV_per_atom": 0, "band_gap_eV": 1.71, "band_gap_with_spin_orbit_eV": 1.69, "magnetic_order": "antiferromagnetic", "kind_of_order_is_decided_in_this_method": false}, "notes_on_the_results": {"notes": ["HSE06 with spin–orbit coupling isn't set up here for magnets. The change that the coupling makes in r²SCAN+U would leave a gap of 1.43 eV, but what it does to this partly filled shell there needn't hold in HSE06.", "The remaining notes are on the crystal's structure and ground state.", "The magnetic order is undecided, since the lowest states are too close to rank with confidence.", "The gap depends on the order: in r²SCAN+U and on the same k-points, another state, with a net moment of 2.0 μB per formula unit, has a gap that is 0.25 eV narrower."]}, "run_times": {"this_property": ["HSE06 single point with band energies, 2 runs (36 atoms, 8 k-points, bands at 5 k-points, spin-polarised): 84 to 94 s each on 32 vCPUs (AMD EPYC).", "PBEsol+U single point, 2 runs (36 atoms, 4 k-points, spin-polarised): 17 to 22 s each on 4 vCPUs (Intel Xeon).", "PBEsol+U search for the lowest filling of the orbitals (36 atoms, 4 k-points, spin-polarised, light settings): 4.2 min on 4 vCPUs (Intel Xeon).", "Together these used 1.9 vCPU-hours."]}}